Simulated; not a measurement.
{"formula": "Y3Sc2Al3O12", "space_group": "Ia-3d", "property": "electronic permittivity and Born charges", "method": {"name": "HSE06 perturbation theory, with the ions held, on the structure from r²SCAN", "program": "dft", "known_error": "In our tests of HSE06 on 19 crystals without moments, the electronic permittivity was typically 2% from the measured one, and at worst 35% too low."}, "notes": ["The indices and the reflectance, at normal incidence, hold well below the gap and above the vibrations, and the polarisability is by Clausius and Mossotti's relation.", "Tensors have x along a and y in the plane of a and b, and a Born tensor is that of the atom at its site's listed position, with a row for each direction of the field.", "The structure's stability wasn't tested in HSE06.", "The remaining notes are on the crystal's structure and ground state.", "The gap in r²SCAN is typically 20 to 30% too narrow, by our tests."], "structure": {"cell": {"a": 12.333}, "sites": [["Y", "24c", 0.125, 0, 0.25], ["Sc", "16a", 0, 0, 0], ["Al", "24d", 0.375, 0, 0.25], ["O", "96h", 0.0315, 0.0568, 0.6568]], "relaxed_in": "r²SCAN", "starting_structure": "a calculated one from the Materials Project"}, "values": {"electronic_permittivity": 3.49, "refractive_index": 1.87, "principal_refractive_indices": [1.868, 1.868, 1.868], "birefringence": 0.0, "reflectance_below_the_gap": 0.092, "electronic_polarisability_Å3_per_formula_unit": 25.4, "electronic_permittivity_tensor": [[3.49, 0, 0], [0, 3.49, 0], [0, 0, 3.49]], "born_charges_e": [{"site": "Y", "mean": 3.7, "tensor": [[3.71, 0, 0], [0, 3.69, -0.17], [0, -0.17, 3.69]]}, {"site": "Sc", "mean": 3.62, "tensor": [[3.62, 0.17, 0.31], [0.31, 3.62, 0.17], [0.17, 0.31, 3.62]]}, {"site": "Al", "mean": 2.79, "tensor": [[3.14, 0, 0], [0, 2.61, -0.09], [0, 0.09, 2.61]]}, {"site": "O", "mean": -2.22, "tensor": [[-2.08, -0.01, -0.09], [0.03, -2.08, 0.06], [-0.12, 0.05, -2.51]]}]}, "measured": ["Measured: refractive index 1.86 (garnet, at 1060 nm)."], "ground_state": {"method": "r²SCAN", "program": "dft", "energy_above_hull_meV_per_atom": 0, "magnetic_order": "none"}, "run_times": {"this_property": ["HSE06 single point (80 atoms, 2×2×2 k-mesh): 54 s on 16 vCPUs (AMD EPYC).", "HSE06 DFPT permittivity and Born charges with their ground state (80 atoms, 2×2×2 k-mesh, further k-points of its own for the field's response): 2.3 min on 32 vCPUs (AMD EPYC).", "Together these used 87 vCPU-minutes."]}}